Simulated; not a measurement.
{"formula": "PdSe", "space_group": "P4_2/mbc", "property": "relaxed structure and ground state", "method": {"name": "r²SCANh", "program": "dft", "in_general": "The crystal is relaxed with density functional theory in a plane-wave PAW code, using r²SCANh, a hybrid of r²SCAN with a tenth of exact exchange, with spin. DFT starts from a learned potential's guess (PET-MAD or PET-OMat) where that lies near the starting structure, and from the starting structure too where the guess goes far. A few collinear magnetic orders are tried wherever a moment survives, and the relaxation keeps the starting symmetry unless such an order lowers it. All this is at 0 K, for perfectly ordered crystals, without zero-point energy, spin–orbit coupling, a Hubbard U or long-range dispersion forces. Here r²SCAN relaxes each crystal first and searches its magnetic orders. r²SCANh then relaxes it again on a coarser k-mesh, and its energy is corrected to the usual mesh by the change that r²SCAN shows between the two. That leaves an error of about 2 meV per atom in an insulator, and up to 20 in a metal. Where both functionals give a crystal no moments and a gap of over 0.15 eV, and r²SCAN shows that the coarser mesh displaces its structure, that is corrected in the same way."}, "values": {"volume_Å3_per_atom": 19.92, "density_g_per_cm3": 7.73, "formation_energy_eV_per_atom": -0.458, "band_gap_eV": 0.86, "least_direct_gap_eV": 0.96, "magnetic_order": "none"}, "structure": {"cell": {"a": 11.648, "c": 7.047}, "sites": [["Pd", "8g", 0.1127, 0.6127, 0.25], ["Pd", "8h", 0.0448, 0.1319, 0], ["Pd", "8h", 0.2316, 0.3583, 0], ["Se", "8g", 0.4035, 0.9035, 0.25], ["Se", "16i", 0.1104, 0.823, 0.2239]], "relaxed_in": "r²SCANh", "starting_structure": "a measured one from the Crystallography Open Database", "before_relaxation": {"space_group": "P4_2/mbc", "cell": {"a": 11.565, "c": 6.998}, "sites": [["Pd", "8g", 0.1126, 0.6126, 0.25], ["Pd", "8h", 0.0451, 0.1307, 0], ["Pd", "8h", 0.2318, 0.3578, 0], ["Se", "8g", 0.4033, 0.9033, 0.25], ["Se", "16i", 0.1101, 0.823, 0.2248]]}}, "measured": ["Measured at 153 K: a = 11.565 Å and c = 6.998 Å (Zeitschrift für Kristallographie - New Crystal Structures 216, 485, 2001; COD 8101145). The relaxed volume is 2.1% larger. In the measured cell, the relaxed fractional coordinates put every atom within 0.02 Å of its measured place."], "notes_on_the_results": {"notes": ["Relaxed PdSe: space group P4_2/mbc, 48 atoms in the primitive cell, 19.92 Å³ per atom, 7.73 g/cm³", "Neighbours: Pd1 has 4 Se (2 at 2.44 and 2 at 2.46 Å) [PdSe₄ square, angles 81 to 94°]. Pd2 has 4 Se (2 at 2.46 and 2 at 2.49 Å) [PdSe₄ square, angles 80 to 103°]. Pd3 has 4 Se (2 at 2.42 and 2 at 2.46 Å) [PdSe₄ square, angles 80 to 93°]. Se1 has 4 Pd (2 at 2.42 and 2 at 2.44 Å). Se2 has 4 Pd (3 at 2.46 and 1 at 2.49 Å). The shortest Pd–Pd distance is 3.24 Å.", "Formation energy: −0.458 eV per atom, from fcc Pd (space group Fm-3m, ferromagnetic in the lowest state that our search found in r²SCANh, unlike the real metal) and trigonal Se (space group P3_121).", "Magnetism: no moments. No lower state with moments came from a search in r²SCAN, or from a start with high spins in r²SCANh.", "r²SCAN had relaxed the crystal to 20.08 Å³ per atom.", "Band gap (r²SCANh): 0.86 eV, indirect, from Γ to a point near k = (0.47, 0, 0.5). The least direct gap is 0.96 eV, at a point near k = (0.42, 0, 0.5). On this structure r²SCAN's gap is 0.39 eV, and its least direct gap is 0.52 eV. Here k is in the reciprocal axes of the conventional cell."]}, "run_times": {"this_calculation": ["The learned potential PET-MAD, first guess at the structure, which DFT may not use (48 atoms): 14 s on 4 vCPUs (AMD EPYC).", "r²SCAN single point, 6 runs (48 atoms): from 16 s (2 k-points) to 6.1 min (64 k-points) on 4 vCPUs, summing to 13 min.", "r²SCAN single point (48 atoms, 64 k-points): 29 s on 16 vCPUs (AMD EPYC).", "r²SCAN relaxation, 3 runs (48 atoms): from 40 s (2 k-points, 4 steps) to 15 min (64 k-points, 4 steps) on 4 vCPUs, summing to 18 min.", "r²SCANh single point, 2 runs (48 atoms, 2 k-points): 23 to 29 s each on 16 vCPUs (AMD EPYC).", "r²SCANh single point, 2 runs (48 atoms): 20 s (4 k-points) and 27 s (2 k-points, spin-polarised) on 32 vCPUs (AMD EPYC).", "r²SCANh single point (48 atoms, 2 k-points): 3.5 min on 16 vCPUs (AMD EPYC).", "r²SCANh single point, 2 runs (48 atoms): 3.4 min (4 k-points) and 5.0 min (2 k-points, spin-polarised) on 32 vCPUs.", "PBEsol+U single point (48 atoms, 4 k-points, spin-polarised): 27 s on 4 vCPUs (AMD EPYC 9R45).", "r²SCANh relaxation (48 atoms, 2 k-points, 6 steps): 59 s on 16 vCPUs (AMD EPYC).", "r²SCAN single point with band energies, 3 runs (48 atoms, 24 k-points): from 49 s (bands at 12 k-points) to 2.8 min (bands at 8 k-points) on 4 vCPUs, summing to 4.8 min.", "r²SCANh single point with band energies (48 atoms, 4 k-points, bands at 7 k-points): 1.8 min on 32 vCPUs (AMD EPYC).", "Together these used 9.8 vCPU-hours."]}}